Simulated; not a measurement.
{"step": "CH4* → CH3* + H*", "covered_by": "CH3*, 8 in the cell, or 7.9 a nm²", "face": "Rh(111)", "about": "Part of a network of reactions for the thermal atomic layer deposition of Rh on itself. The slab was cut from the crystal at rev-vdW-DF2's lattice (a = 3.811 Å), and is 6.6 Å thick, with its lowest 50% of atoms held. In rev-vdW-DF2's tests of this slab with Cl, CO and an adatom, a finer k-mesh than the energies' moved an energy of adsorption by up to 0.01 eV (0.6%), a wider cell (where the site was the same) by 0.04 eV (2.1%), and more held layers by 0.06 eV (3.0%), where the percentages are of those energies' mean size. The clean slab has no moment in rev-vdW-DF2, but r²SCAN+rVV10 has a magnetic state that is 3 meV an atom lower, which isn't used.", "method": "Plane-wave PAW DFT in our DFT code. rev-vdW-DF2 made the structures and vibrations, from starts that learned potentials proposed, and r²SCAN+rVV10, optB88-vdW and RPBE are single points on those structures. optB88-vdW is close kin to rev-vdW-DF2, so their agreement shows little. RPBE has no dispersion, so it binds large fragments too weakly, to the slab and to each other. A star marks what is adsorbed. Energies are electronic, with no zero-point energy unless they say so. PET-MAD ran with D3 dispersion. The slab is Rh64, with its lowest 32 atoms held, in a cell of 1.01 nm² by 25 Å, with a dipole correction. Its k-mesh is 2×2 shifted for structures and 3×3 shifted for energies, which are extrapolated from a Gaussian smearing of 0.2 eV. Each energy had a search for lower electronic states. rev-vdW-DF2's also tested for a magnet, and the other methods have spin only where it found one. In a bond or a structure the slab's atoms are marked (s) and the layer's (l), and z is from the slab's highest atom under the layer alone. Atoms count as bonded within 1.22 times the sum of their covalent radii plus 0.1 Å, and hollows of different stacking aren't told apart. Wavenumbers are with the slab held still, so by the reduced mass the stretch of a bond to one of its atoms is too low, by up to about half where that atom is much the lighter. The layer is held still too, so the stretch of a heavy atom's bond to one of its light atoms can be several times too low. The layer's copies are spectators, and whatever the equation names is added to them. Every structure has that same count, which stay whole on the slab but are arranged anew, and its energy is taken against the layer alone, as its own search arranged it, which needn't be the lowest way. What is added can squeeze the spectators into the rest of a small cell, which can cost more than on a wide face at this coverage. Only a metal atom that is added, bare or in a complex, may bond to spectators, and not if one of its ligands is their like. Any other bond to one counts as another species, and so as another step. Whether such a layer would form, or last at a process's temperature, isn't tested here. Each reactant and product is at its lowest found, in a cell of its own with the whole layer.", "the_layer_alone_in_rev-vdW-DF2": {"copies_by_their_bonds": {"C to 1 Rh": 4, "C to 3 Rh": 4}}, "search": "The learned potential PET-MAD began 18 scans and 40 guesses with the bonds half made, tried tops in 112 further arrangements of the spectators, and refined the lowest. DFT tried 3 of its lowest paths, and a lower one may exist. Moves between sites, of the spectators too, are taken to be faster than the step.", "known_errors": ["Against 15 barriers of small molecules on Ru, Rh, Ir and NiAl, derived from measurements (three are those of functionals that match molecular beams, one of them RPBE), the mean absolute error was 0.41 eV (46% of the mean size) in rev-vdW-DF2, 0.50 (55%) in r²SCAN+rVV10, 0.35 (39%) in optB88-vdW and 0.16 (18%) in RPBE. On average rev-vdW-DF2 put the 7 from the gas 0.56 eV (77%) too low, the 5 splittings on the surface 0.29 eV (31%) too low and the 3 recombinations 0.28 eV (22%) too high. In rev-vdW-DF2, 29 differences between them of over 0.2 eV (0.87 on average) were 58% off, and 86% had the right sign. So rev-vdW-DF2 missed our pass mark (0.2 eV and 25%, with differences under 50% off and 85% right in sign). RPBE met it. Trends between faces are barely tested. No measured case had a halogen, a precursor or a large ligand, or was on Mo or a silicide.", "That check is of clean faces. Among spectators only two values were checked, water's binding among O on Ru and CO's barrier to burning among O on Rh (with 0.44 of a layer, against the measured 0.5), and the mean absolute error was 0.18 eV (20% of the mean size) in rev-vdW-DF2, 0.33 (37%) in r²SCAN+rVV10, 0.18 (21%) in optB88-vdW and 0.27 (30%) in RPBE. These are too few for a pass.", "A lower arrangement may exist. A fragment that is no step's reactant has seldom had such a start.", "Of 161 random states and tops on covered faces, a search twice as long from another seed found one lower by over 0.1 eV for 29 (18%), by 1.12 eV at most, and only a higher one for 25. It found one for 1 of the 2 that had none.", "In 14 random cases with no spin in the narrower cells, VASP's r²SCAN+rVV10 gave the saddles' heights over their two ends within 0.008 eV of this program's on average (1.0% of their mean size), and 0.04 eV at worst."], "outcome": "The top is a saddle that was converged on DFT's forces, with a negative curvature along its mode. DFT relaxations from its two sides gave the structures before and after it. Those could stop at 0.05 eV/Å, so either may be a shelf and no true minimum.", "top_above_the_reactants_eV": {"covered": {"rev-vdW-DF2": 1.58, "r²SCAN+rVV10": 1.53, "optB88-vdW": 1.53, "RPBE": 2.21, "range": "0.68 eV, 40% of their mean size (0.05 eV without RPBE)"}, "clean": {"rev-vdW-DF2": 0.62, "r²SCAN+rVV10": 0.58, "optB88-vdW": 0.72, "RPBE": 0.92}}, "top_above_the_free_molecule_eV": {"covered": {"rev-vdW-DF2": 1.46, "r²SCAN+rVV10": 1.4, "optB88-vdW": 1.36, "RPBE": 2.25, "range": "0.89 eV, 55% of their mean size (0.10 eV without RPBE)", "signs": "agree"}, "clean": {"rev-vdW-DF2": 0.47, "r²SCAN+rVV10": 0.37, "optB88-vdW": 0.53, "RPBE": 1.03}}, "top_above_the_products_eV": {"covered": {"rev-vdW-DF2": 0.34, "r²SCAN+rVV10": 0.37, "optB88-vdW": 0.4, "RPBE": 0.35, "range": "0.06 eV, 16% of their mean size (0.06 eV without RPBE)"}, "clean": {"rev-vdW-DF2": 0.67, "r²SCAN+rVV10": 0.79, "optB88-vdW": 0.57, "RPBE": 0.44}}, "reaction_energy_eV": {"covered": {"rev-vdW-DF2": 1.24, "r²SCAN+rVV10": 1.16, "optB88-vdW": 1.13, "RPBE": 1.86, "range": "0.73 eV, 54% of their mean size (0.11 eV without RPBE)", "signs": "agree"}, "clean": {"rev-vdW-DF2": -0.05, "r²SCAN+rVV10": -0.22, "optB88-vdW": 0.15, "RPBE": 0.47}}, "rise_of_the_top_from_the_clean_face_eV": {"rev-vdW-DF2": 0.99, "r²SCAN+rVV10": 1.03, "optB88-vdW": 0.83, "RPBE": 1.22, "range": "0.39 eV, 38% of their mean size (0.20 eV without RPBE)", "signs": "agree"}, "rates": {"about": "By transition-state theory, at kT/h over the highest in free energy of the top and the two sides, with no tunnelling, diffusion or count of equivalent paths. Where two fragments meet, a constant is per site, and is to be multiplied by both coverages. The adsorbate's atoms vibrate harmonically on a rigid slab, with imaginary modes and those under 50 cm⁻¹ raised to that, which understates the entropy of what is loosely bound. They leave out the layer's own vibrations and the entropy of its arrangements.", "°C": [200, 300, 400], "forward": {"rev-vdW-DF2_zero_point_change_to_the_top_eV": -0.1, "rev-vdW-DF2_prefactor_over_the_top_at_300_°C_per_s": "5.5e+09", "log10_rate_constant_per_s": {"rev-vdW-DF2": [-6.0, -3.3, -1.4], "r²SCAN+rVV10": [-5.4, -2.8, -1.0], "optB88-vdW": [-5.4, -2.8, -1.0], "RPBE": [-12.7, -8.8, -6.1], "range": [7.3, 6.0, 5.1], "range_without_RPBE": [0.6, 0.5, 0.4]}}, "backward": {"rev-vdW-DF2_zero_point_change_to_the_top_eV": -0.04, "rev-vdW-DF2_prefactor_over_the_top_at_300_°C_per_s": "1.4e+13", "log10_rate_constant_per_s": {"rev-vdW-DF2": [9.8, 10.5, 10.9], "r²SCAN+rVV10": [9.6, 10.2, 10.7], "optB88-vdW": [9.3, 10.0, 10.5], "RPBE": [9.8, 10.4, 10.9], "range": [0.5, 0.5, 0.4], "range_without_RPBE": [0.5, 0.5, 0.4]}}, "from_the_gas": {"about": "Of an ideal gas that is trapped at every collision, and then either leaves or takes this step, on 15 sites a nm². It assumes a free way to where the path begins, which may be a ready hole in the layer, so the real chance may be orders of magnitude lower.", "collisions_per_site_and_s_at_10_Pa": [20000.0, 18000.0, 17000.0], "log10_chance_per_collision_if_the_way_in_is_free": {"rev-vdW-DF2": [-17.6, -14.9, -13.0], "r²SCAN+rVV10": [-16.9, -14.4, -12.5], "optB88-vdW": [-16.5, -14.0, -12.3], "RPBE": [-26.0, -21.9, -18.9], "range": [9.5, 7.9, 6.6], "range_without_RPBE": [1.1, 0.9, 0.7]}}}, "in_rev-vdW-DF2": {"apart": {"CH4*": "it lies clear of the slab", "CH3*": "C to 1 Rh", "H*": "H to 3 Rh"}, "along_the_path": {"before": {"eV_against_the_top_on_the_structures_mesh": -1.06, "parting_C1–H4_Å": 1.1, "bonded": "it lies clear of the slab"}, "top": {"eV_against_the_top_on_the_structures_mesh": 0.0, "parting_C1–H4_Å": 1.52, "bonded": "C to 1 Rh; H to 2 Rh"}, "after": {"eV_against_the_top_on_the_structures_mesh": -0.4, "parting_C1–H4_Å": 2.36, "bonded": "C to 1 Rh; H to 3 Rh"}}, "at_the_top": {"bonds_to_the_slab_Å": {"C1–Rh(s)": [2.22], "H4–Rh(s)": [1.67, 1.93]}, "own_bonds_Å": {"C1–H2": 1.1, "C1–H3": 1.1, "C1–H5": 1.09}, "bader_charge_e": -0.04, "bader_charges_e": {"C1": -0.17, "H2": 0.02, "H3": 0.0, "H4": 0.05, "H5": 0.06}, "work_function_eV": {"the_layer_alone": 4.34, "with_it": 4.41}, "wavenumbers_cm-1": "857i 227 255 268 339 403 775 833 1158 1395 1401 1638 2963 3037 3118", "to_the_nearest_spectators_Å": ["H2–H(l) 1.89", "H5–H(l) 2.02", "H3–H(l) 2.10"], "structure_Å": "C1 0.00 0.00 2.17; H2 0.57 0.64 2.87; H3 0.29 -1.04 2.35; H4 1.04 0.47 1.17; H5 -1.07 0.14 2.35; Rh(s) -0.17 0.44 0.00; Rh(s) 2.61 0.42 0.05; H(l) 0.90 2.47 2.57; H(l) -1.13 2.15 2.51; H(l) 1.60 -2.67 2.08"}}, "run_times": ["a search for a fragment's layers with the learned potential PET-MAD (120 atoms): 3,478 s on 16 vCPUs (AMD EPYC).", "anneals by molecular dynamics, and relaxations with a learned potential, and not DFT (96 atoms): 101 s on one shared H100.", "relaxations with a learned potential, and not DFT (96 atoms): 2 s on one shared H100.", "rev-vdW-DF2 relaxation of a slab in our DFT code, 5 runs (96 atoms): 35 to 135 s each on 16 vCPUs (AMD EPYC).", "rev-vdW-DF2 single point on a slab in our DFT code, with a search for lower electronic states, 4 runs (96 to 101 atoms): 83 to 479 s each on 16 vCPUs (AMD EPYC, Intel Xeon).", "a search for a fragment's poses with the learned potential PET-MAD (69 atoms): 52 s on 16 vCPUs (AMD EPYC).", "a search for a step's saddles with the learned potential PET-MAD, 2 runs (69 to 101 atoms): 253 to 1,519 s each on 16 vCPUs (AMD EPYC, Intel Xeon).", "a search for a fragment's poses among spectators with the learned potential PET-MAD (101 atoms): 399 s on 16 vCPUs (AMD EPYC).", "rev-vdW-DF2 search for a saddle and its ends in our DFT code, with the learned potential PET-MAD choosing the steps (101 atoms): 2,821 s on 16 vCPUs (Intel Xeon).", "r²SCAN+rVV10 single point on a slab in our DFT code, with a search for lower electronic states, 2 runs (96 to 101 atoms): 146 to 229 s each on 16 vCPUs (AMD EPYC, Intel Xeon).", "optB88-vdW single point on a slab in our DFT code, with a search for lower electronic states, 2 runs (96 to 101 atoms): 62 to 70 s each on 16 vCPUs (AMD EPYC, Intel Xeon).", "RPBE single point on a slab in our DFT code, with a search for lower electronic states, 2 runs (96 to 101 atoms): 40 to 125 s each on 16 vCPUs (AMD EPYC).", "rev-vdW-DF2 force constants of an adsorbate by finite differences in our DFT code (101 atoms): 510 s on 16 vCPUs (AMD EPYC)."]}